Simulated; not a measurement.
{"material": "amorphous SiO₂/largely crystalline HfO₂ with an oxide layer of 50% La and 50% Na", "family": "dipole layers between amorphous silica and largely crystalline hafnia", "design": {"dopant": "Na", "codopant": "La", "share": 50}, "added_cations_1e14_per_cm2": {"La": 3.63, "Na": 3.63}, "method": "Learned potentials made this structure. NEP89 quenched the two films, and PET-MAD relaxed them, and then, with every mass set to 25 u, melted the middle of the stack at 5000 K, held it at 3200 K for 4.5 ps, cooled it to 1400 K in 9 ps and then to 100 K, and relaxed it. r²SCAN at 500 eV (PAW, Γ point, dipole correction) then relaxed it for up to 12 steps, towards 0.12 eV/Å. Atoms tagged 0 stayed where the potentials put them, and those tagged 2 moved as one body. The undoped stacks' and crystalline oxides' values were calculated beforehand in the DFT code, with the same PAW files. A threshold shift is the vacuum step of a blank, which is the same stack with a layer of HfO₂, less this stack's.", "check_against_measurements": "This method missed its check: for six elements, differences between mean shifts were 0.32 V off, where 0.25 was allowed and predicting no change gives 0.44. That supports a large change's direction, and not its size. The other quantities are unchecked. No measured shift was compared for Na.", "limits": "There is no silicon channel, gate metal or fixed charge, and the layer was put at the interface by hand. The potentials have no explicit long-range electrostatics. PET-MAD's energies favour large dipoles more than r²SCAN's do, so it probably exaggerates differences between layers. The slab's free faces can set its gap. The melt's height is fixed by an assumed volume for each oxide, which the added thickness mostly repeats.", "note": "This is one small glass. Its step scatters from glass to glass by 0.6 to 1.2 V, depending on the layer, so only the mean of many is a prediction. A state's shares are as the DFT code divides it among the atoms, and another division would give other shares.", "zero_of_the_shifts": "The blank only adds HfO₂ to HfO₂, which should shift nothing, yet its vacuum step lies 0.26 ± 0.05 V from that of the stack with no layer, for an unknown cause. So the zero of these shifts is unsure by about that much, and those from the blank were mostly more negative than the measured ones.", "threshold_shift_of_all_cells_V": {"mean": -1.167, "standard_error": 0.083, "cells": 125, "mean_from_the_stack_with_no_layer": -0.897}, "r2SCAN": {"vacuum_step_hafnia_less_silica_eV": 0.365, "slab_gap_eV": 3.688, "highest_filled_state_shares": {"Si": 0.0, "O": 0.94, "Hf": 0.06, "Na": 0.0, "La": 0.0}, "lowest_empty_state_shares": {"Si": 0.17, "O": 0.64, "Hf": 0.11, "Na": 0.04, "La": 0.04}, "threshold_shift_V": -1.526, "largest_force_left_eV_per_angstrom": 0.041, "dopants": {"La": {"effective_coordination_number": 5.43, "oxygen_bond_angstrom": 2.459, "share_of_its_oxygens_on_Si": 0.29, "share_of_its_oxygens_on_Hf": 0.76}, "Na": {"effective_coordination_number": 4.77, "oxygen_bond_angstrom": 2.412, "share_of_its_oxygens_on_Si": 0.89, "share_of_its_oxygens_on_Hf": 0.16}}, "Si_O_Si_bridges": 44, "oxygens_on_one_Si": 9, "O_O_bonds": 0}, "structure_from_the_learned_potentials": {"cell_angstrom": [10.5, 10.5, 29.0], "elements": "Si Si O O Si O Si O Si Si O O O O O O Si O O Si O O Si O O O O O Si O O O O Si O O Si Si O O Si O Si Si O O Si Si O O O O O O Si O O O O O O O Si O O Si O Si Si O O Si O O O O O O Hf O Hf O O O Hf O O O O O O O Hf O O Hf O O O Hf O Hf Hf Hf Hf O Hf O Hf Hf O Hf O O O O O Hf O O Hf Hf O O Hf Hf O O O O O O O O O Hf Hf O O O Hf O Hf Hf O Na O O La O La La O O Na Na O La O Na", "tags": "0101000011100001110111100100111111100110000111000101011000111001111011102221111221112111112212221111212212212112212121122121211112111222112111121111111111111111", "positions_angstrom": [[4.026, 0.804, 6.131], [9.808, 4.617, 15.09], [7.85, 9.579, 5.285], [7.691, 6.439, 10.06], [6.425, 9.243, 6.042], [7.815, 1.216, 8.498], [9.622, 6.257, 5.96], [5.628, 2.714, 8.778], [4.894, 7.974, 10.598], [2.521, 2.609, 10.813], [1.755, 5.748, 11.987], [0.784, 2.546, 5.44], [5.471, 4.987, 5.491], [0.204, 5.222, 5.26], [9.85, 6.064, 7.579], [5.432, 7.544, 9.151], [6.891, 2.097, 9.645], [1.988, 9.817, 9.45], [6.724, 6.075, 7.552], [6.396, 6.262, 9.088], [10.252, 4.552, 9.652], [3.491, 3.725, 10.172], [1.483, 4.388, 12.879], [9.876, 7.841, 5.613], [8.093, 5.905, 5.45], [4.892, 9.57, 10.596], [2.8, 4.302, 5.379], [1.184, 4.244, 7.452], [7.512, 6.935, 11.648], [5.97, 1.349, 10.795], [1.596, 6.289, 9.184], [1.935, 1.843, 9.484], [9.496, 6.16, 15.499], [4.658, 3.951, 9.072], [5.566, 5.071, 9.772], [3.598, 0.368, 7.664], [8.024, 10.09, 8.408], [1.973, 6.724, 10.713], [5.981, 7.528, 11.742], [4.524, 2.376, 5.975], [1.084, 0.961, 5.743], [5.212, 10.276, 5.658], [9.383, 9.387, 5.854], [8.815, 9.648, 11.57], [3.206, 4.99, 17.3], [3.316, 1.686, 11.852], [1.238, 4.073, 5.841], [2.177, 0.593, 8.453], [4.113, 4.438, 7.632], [4.855, 0.009, 12.926], [6.049, 7.687, 5.644], [3.469, 7.291, 10.846], [2.629, 0.649, 5.262], [8.176, 9.466, 9.869], [5.801, 10.472, 11.595], [6.734, 9.429, 7.645], [9.28, 9.691, 7.46], [1.032, 0.646, 7.331], [0.013, 4.681, 13.548], [1.319, 3.244, 11.702], [0.959, 7.977, 11.026], [10.432, 10.447, 5.162], [4.257, 4.004, 6.074], [7.278, 10.087, 12.076], [7.885, 2.975, 10.478], [1.24, 9.59, 10.883], [10.265, 10.242, 10.766], [0.467, 5.274, 8.472], [3.241, 0.444, 12.923], [7.639, 5.814, 12.762], [2.171, 9.935, 12.168], [6.55, 6.152, 5.958], [5.511, 9.833, 23.027], [7.977, 8.413, 21.684], [2.961, 9.956, 23.14], [0.312, 3.763, 16.003], [10.485, 9.669, 15.422], [0.321, 1.179, 21.204], [0.03, 2.777, 17.744], [10.484, 9.984, 23.183], [9.813, 1.41, 22.83], [9.504, 10.031, 13.044], [0.22, 8.149, 21.071], [8.13, 8.296, 14.424], [9.58, 4.747, 22.697], [9.029, 1.442, 16.405], [1.504, 2.942, 19.289], [1.944, 6.404, 19.408], [1.642, 7.631, 16.139], [0.238, 4.909, 21.082], [3.072, 6.614, 23.068], [8.001, 4.562, 21.513], [2.812, 1.526, 18.595], [0.576, 3.073, 22.976], [8.446, 6.439, 23.158], [6.732, 10.018, 21.457], [6.792, 3.786, 17.857], [4.138, 3.114, 19.342], [3.243, 9.248, 17.27], [1.125, 9.547, 17.009], [5.541, 1.357, 21.221], [3.776, 8.946, 19.267], [4.216, 8.296, 22.578], [1.906, 3.069, 21.451], [8.429, 0.183, 18.032], [2.729, 8.323, 21.164], [1.617, 10.019, 21.534], [9.777, 4.642, 18.326], [4.268, 1.11, 22.831], [8.527, 10.271, 14.893], [8.988, 2.186, 18.835], [9.638, 8.088, 22.735], [0.386, 6.499, 23.039], [5.234, 8.579, 20.781], [2.806, 4.861, 21.223], [4.502, 5.742, 15.284], [5.794, 1.8, 23.838], [3.66, 5.223, 19.226], [2.583, 4.022, 13.967], [8.663, 3.019, 23.539], [6.942, 6.388, 21.64], [8.075, 4.204, 19.327], [8.052, 0.929, 22.109], [4.471, 0.322, 18.999], [4.335, 4.997, 22.732], [3.611, 7.129, 16.49], [6.985, 2.911, 20.414], [1.182, 1.064, 17.406], [5.103, 8.206, 15.65], [3.492, 3.074, 22.901], [7.147, 0.032, 19.547], [7.947, 6.269, 19.692], [7.686, 9.575, 16.613], [5.564, 6.826, 23.014], [2.746, 1.205, 21.309], [1.699, 6.523, 21.469], [3.734, 3.853, 15.643], [10.017, 9.246, 18.182], [6.024, 4.352, 23.518], [5.215, 5.399, 20.876], [7.214, 2.638, 16.071], [2.029, 10.005, 19.438], [5.834, 1.931, 19.187], [6.853, 2.866, 22.599], [7.04, 1.103, 14.651], [9.586, 7.644, 9.396], [8.322, 3.961, 14.97], [5.525, 3.215, 15.129], [6.842, 6.58, 14.98], [6.468, 1.245, 17.37], [4.951, 0.032, 15.771], [10.078, 6.864, 18.832], [8.803, 7.956, 11.746], [3.598, 2.141, 16.861], [9.911, 2.349, 9.52], [6.704, 2.876, 12.844], [4.338, 7.076, 18.456], [10.379, 7.794, 14.061], [2.985, 0.591, 14.467], [9.105, 4.478, 11.478]]}, "structure_after_r2SCAN": {"cell_angstrom": [10.5, 10.5, 29.0], "elements": "Si Si O O Si O Si O Si Si O O O O O O Si O O Si O O Si O O O O O Si O O O O Si O O Si Si O O Si O Si Si O O Si Si O O O O O O Si O O O O O O O Si O O Si O Si Si O O Si O O O O O O Hf O Hf O O O Hf O O O O O O O Hf O O Hf O O O Hf O Hf Hf Hf Hf O Hf O Hf Hf O Hf O O O O O Hf O O Hf Hf O O Hf Hf O O O O O O O O O Hf Hf O O O Hf O Hf Hf O Na O O La O La La O O Na Na O La O Na", "tags": "0101000011100001110111100100111111100110000111000101011000111001111011102221111221112111112212221111212212212112212121122121211112111222112111121111111111111111", "positions_angstrom": [[4.026, 0.804, 6.131], [9.764, 4.738, 14.924], [7.85, 9.579, 5.285], [7.65, 6.478, 10.015], [6.425, 9.243, 6.042], [7.815, 1.216, 8.498], [9.622, 6.257, 5.96], [5.628, 2.714, 8.778], [4.865, 8.067, 10.501], [2.48, 2.629, 10.785], [1.809, 5.767, 11.855], [0.784, 2.546, 5.44], [5.471, 4.987, 5.491], [0.204, 5.222, 5.26], [9.85, 6.064, 7.579], [5.366, 7.548, 9.069], [6.901, 2.115, 9.632], [1.998, 9.791, 9.399], [6.724, 6.075, 7.552], [6.35, 6.28, 9.07], [10.264, 4.593, 9.676], [3.467, 3.726, 10.144], [1.415, 4.452, 12.739], [9.876, 7.841, 5.613], [8.093, 5.905, 5.45], [4.919, 9.662, 10.463], [2.8, 4.302, 5.379], [1.184, 4.244, 7.452], [7.464, 6.994, 11.594], [5.998, 1.415, 10.827], [1.605, 6.325, 9.101], [1.913, 1.838, 9.467], [9.503, 6.256, 15.434], [4.652, 3.949, 9.072], [5.536, 5.087, 9.769], [3.598, 0.368, 7.664], [8.024, 10.09, 8.408], [1.969, 6.783, 10.622], [5.944, 7.612, 11.644], [4.524, 2.376, 5.975], [1.084, 0.961, 5.743], [5.212, 10.276, 5.658], [9.383, 9.387, 5.854], [8.772, 9.654, 11.458], [3.087, 5.098, 17.006], [3.274, 1.716, 11.825], [1.238, 4.073, 5.841], [2.177, 0.593, 8.453], [4.113, 4.438, 7.632], [4.765, -0.028, 12.842], [6.049, 7.687, 5.644], [3.425, 7.432, 10.773], [2.629, 0.649, 5.262], [8.093, 9.439, 9.846], [5.776, 10.508, 11.562], [6.734, 9.429, 7.645], [9.28, 9.691, 7.46], [1.032, 0.646, 7.331], [-0.037, 4.876, 13.377], [1.236, 3.261, 11.612], [0.904, 7.986, 10.963], [10.432, 10.447, 5.162], [4.257, 4.004, 6.074], [7.239, 10.064, 12.036], [7.893, 3.031, 10.419], [1.178, 9.598, 10.794], [10.213, 10.237, 10.572], [0.467, 5.274, 8.472], [3.16, 0.445, 12.855], [7.543, 5.854, 12.683], [2.084, 9.967, 12.082], [6.55, 6.152, 5.958], [5.347, 9.964, 22.687], [7.813, 8.545, 21.345], [2.797, 10.088, 22.8], [0.282, 3.814, 15.737], [10.391, 9.778, 15.198], [0.162, 1.315, 20.864], [-0.111, 2.846, 17.461], [10.32, 10.116, 22.844], [9.649, 1.541, 22.491], [9.521, 10.11, 12.85], [0.063, 8.282, 20.741], [8.128, 8.345, 14.235], [9.416, 4.879, 22.358], [8.945, 1.516, 16.118], [1.35, 3.06, 18.98], [1.809, 6.562, 19.06], [1.562, 7.736, 15.79], [0.069, 5.055, 20.732], [2.908, 6.745, 22.728], [7.837, 4.693, 21.174], [2.683, 1.633, 18.34], [0.412, 3.204, 22.637], [8.282, 6.571, 22.818], [6.568, 10.149, 21.118], [6.639, 3.939, 17.507], [3.974, 3.235, 19.093], [3.152, 9.279, 16.982], [1.057, 9.685, 16.752], [5.377, 1.489, 20.882], [3.647, 9.024, 18.964], [4.052, 8.428, 22.239], [1.742, 3.2, 21.112], [8.302, 0.276, 17.755], [2.565, 8.454, 20.825], [1.453, 10.151, 21.194], [9.617, 4.706, 17.983], [4.104, 1.241, 22.491], [8.455, 10.35, 14.637], [8.825, 2.266, 18.526], [9.474, 8.22, 22.396], [0.222, 6.631, 22.7], [5.093, 8.672, 20.457], [2.642, 4.993, 20.884], [4.454, 5.802, 15.041], [5.63, 1.932, 23.499], [3.525, 5.328, 18.929], [2.507, 4.045, 13.806], [8.499, 3.151, 23.2], [6.778, 6.52, 21.301], [7.909, 4.327, 18.99], [7.888, 1.061, 21.77], [4.349, 0.402, 18.685], [4.171, 5.128, 22.393], [3.516, 7.196, 16.21], [6.83, 3.028, 20.065], [1.117, 1.191, 17.086], [5.046, 8.251, 15.422], [3.328, 3.205, 22.562], [6.994, 0.13, 19.224], [7.79, 6.383, 19.312], [7.51, 9.686, 16.328], [5.4, 6.957, 22.675], [2.582, 1.336, 20.97], [1.535, 6.655, 21.13], [3.704, 3.923, 15.414], [9.905, 9.355, 17.873], [5.86, 4.484, 23.179], [5.066, 5.507, 20.542], [7.138, 2.729, 15.758], [1.891, 10.121, 19.085], [5.67, 2.055, 18.858], [6.689, 2.998, 22.26], [6.989, 1.216, 14.35], [9.561, 7.629, 9.366], [8.283, 4.095, 14.774], [5.458, 3.278, 14.803], [6.794, 6.679, 14.895], [6.406, 1.377, 17.083], [4.932, 0.069, 15.614], [9.955, 6.94, 18.434], [8.789, 7.967, 11.663], [3.608, 2.238, 16.666], [9.936, 2.371, 9.628], [6.539, 3.043, 12.661], [4.242, 7.156, 18.171], [10.399, 7.856, 13.913], [2.878, 0.574, 14.391], [9.021, 4.555, 11.453]]}, "run_times": ["melt and quench of 2 cells with the learned potential PET-MAD, 64 runs (160 atoms): 2,275 to 6,032 s each on 4 vCPUs (AMD EPYC, Intel Xeon).", "r²SCAN relaxation, 125 runs (160 atoms): 146 to 963 s each on 16 vCPUs (AMD EPYC, Intel Xeon).", "HSE06 single point, 4 runs (160 atoms): 442 to 851 s each on 16 vCPUs (AMD EPYC, Intel Xeon)."]}